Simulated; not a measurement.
{"formula": "RaSrBiI", "space_group": "R3m", "property": "spin–orbit splittings at the band edges", "method": {"name": "r²SCAN with spin–orbit coupling", "program": "dft", "known_error": "In our tests on 11 semiconductors with no atom heavier than tellurium, r²SCAN's split-off energies were typically 5% under the measured ones (in Carrier and Wei, arXiv:cond-mat/0403409), while its gaps are usually too narrow, and its spin splittings have had only one test against measurement (Sakano et al., arXiv:1205.3005)."}, "notes": ["The bands, and so the gap, were made self-consistent with spin–orbit coupling, with no atom moved.", "Coordinates of k are in the reciprocal axes of the conventional cell.", "The remaining notes are on the crystal's structure and ground state.", "Nearly all the compounds of Ra from which the hull is built are copies of like elements' compounds, so a missing competing phase is likelier than usual.", "Without spin–orbit coupling, the gap in r²SCAN+rVV10 of a compound of Pb, Bi or Po can be far wider than the real one, as it is in PbTe and Bi₂Te₃.", "With spin–orbit coupling a gap in r²SCAN+rVV10 is usually too narrow, so it needn't be nearer the real one than the gap without."], "values": {"r²SCAN_gap_without_the_coupling_eV": 1.28, "r²SCAN_gap_with_the_coupling_eV": 0.82, "valence_top_at": "Γ", "conduction_bottom_at": "near k = (0.01, 0.49, 1.01)", "valence_spin_splitting_meV": 0, "valence_spin_splitting_coefficient_α_eV_Å": "under 0.05", "conduction_spin_splitting_meV": 2, "conduction_spin_splitting_coefficient_α_eV_Å": 0.15}, "structure": {"cell": {"a": 5.068, "c": 24.359}, "sites": [["Ra", "3a", 0, 0, 0], ["Sr", "3a", 0, 0, 0.4794], ["Bi", "3a", 0, 0, 0.7473], ["I", "3a", 0, 0, 0.2341]], "relaxed_in": "r²SCAN+rVV10", "starting_structure": "a guess, made by putting other elements into another crystal's structure, with its cell estimated from like compounds, by learned potentials and a fit to DFT's volumes"}, "ground_state": {"method": "r²SCAN+rVV10", "program": "dft", "energy_above_hull_meV_per_atom": 27, "magnetic_order": "none"}, "notes_on_the_results": {"notes": ["Without the coupling, the valence edge at Γ has three levels within 688 meV. With it, the second pair of levels there lies 480 meV lower than the first, and the third 1.83 eV lower. The closest fit to one threefold level has a split-off energy of 1.47 eV. That doesn't count as a value, since levels so far apart may be unrelated, and fit by chance.", "Without the coupling, the conduction edge isn't a threefold level that lies clear of the other bands, so it gets no split-off energy.", "Spins at the valence edge: the band's two branches lie within 1 meV of each other. Near Γ they have no splitting that is linear in k, or one with a coefficient under 0.05 eV Å.", "Spins at the conduction edge: the band's two branches lie 1.9 meV apart. The edge lies 0.008 Å⁻¹ from the zone-boundary point k = (0, 0.5, 1), where time reversal makes them meet, and under 1 meV lower than the band there. Near that point they part by 2αk, with a linear coefficient α of 0.15 eV Å along [1 0 0], 0.06 roughly along [2 3 1], and next to nothing at right angles to both. The spins mix Rashba's pattern with Dresselhaus's. Their component along any one axis makes up at most 86% of their squared length, with each direction of k weighted by its splitting squared. The points that are equivalent to it, or nearly, have other axes, and over them all the share is 41%. Rashba's pattern makes up 45% of the spins' squared length, with the same weights."]}, "run_times": {"this_property": ["r²SCAN single point, 2 runs (4 atoms): 12 s (49 k-points) and 31 s (242 k-points) on 4 vCPUs (Intel Xeon).", "r²SCAN single point with band energies, 2 runs (4 atoms, 49 k-points): 14 s (bands at 8 k-points) and 20 s (bands at 35 k-points) on 4 vCPUs (Intel Xeon).", "r²SCAN+SOC single point with band energies (4 atoms, 49 k-points, with a search for the band edges over many further k-points): 53 s on 16 vCPUs (Intel Xeon).", "Together these used 19 vCPU-minutes."]}}